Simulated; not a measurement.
{"formula": "Ag2HgGeTe3S", "space_group": "Cm", "property": "dielectric response", "method": {"name": "r²SCAN perturbation theory for the field, and r²SCAN+rVV10 finite displacements for the vibrations, at 0 K", "program": "dft"}, "notes": ["In our tests on crystals that have gaps under 1.5 eV and no Pb or Bi, the electronic permittivity was up to 40% off.", "The indices and the reflectance, at normal incidence, hold well below the gap and above the vibrations, and the polarisability is by Clausius and Mossotti's relation. A single permittivity is a mean over directions, and the single index and the reflectance follow from the mean electronic permittivity. The principal indices are listed lowest first, and the birefringence is their spread.", "Tensors have x along a and y in the plane of a and b, and a Born tensor is that of the atom at its site's listed position, with a row for each direction of the field. An element's sites are numbered in the structure's order.", "The listed frequencies are harmonic, at Γ and transverse, with each degenerate set given once. Stability away from Γ wasn't calculated.", "The static permittivity is for a cell that keeps its shape, so it leaves out any part from a piezoelectric strain.", "The values leave out spin–orbit coupling.", "The remaining notes are on the crystal's structure and ground state.", "r²SCAN+rVV10 puts Cu's and Ag's filled d levels too high, so such a compound's gap is typically 0.6 to 1.1 eV too narrow, and can close."], "caution": "Some of these results are doubtful; see the notes after them.", "values": {"static_permittivity": 16.4, "electronic_permittivity": 12.0, "ionic_permittivity": 4.37, "refractive_index": 3.47, "principal_refractive_indices": [3.137, 3.433, 3.799], "birefringence": 0.661, "reflectance_below_the_gap": 0.305, "electronic_polarisability_Å3_per_formula_unit": 43.5, "static_permittivity_tensor": [[15.0, 0, -0.1], [0, 19.7, 0], [-0.1, 0, 14.4]], "electronic_permittivity_tensor": [[9.87, 0, -0.22], [0, 14.4, 0], [-0.22, 0, 11.8]], "born_charges_e": [{"site": "Ag", "mean": 1.11, "tensor": [[1.01, 0.12, -0.19], [-0.23, 1.25, 0.04], [0.25, -0.06, 1.07]]}, {"site": "Hg", "mean": 2.64, "tensor": [[2.53, 0, -0.63], [0, 3.49, 0], [-0.61, 0, 1.89]]}, {"site": "Ge", "mean": 2.67, "tensor": [[2.79, 0, 0.21], [0, 2.67, 0], [-0.32, 0, 2.56]]}, {"site": "Te1", "mean": -1.58, "tensor": [[-2.0, 0, 0.29], [0, -1.14, 0], [0.19, 0, -1.61]]}, {"site": "Te2", "mean": -1.69, "tensor": [[-0.91, -0.32, -0.09], [-0.48, -2.82, 0.13], [-0.17, 0.17, -1.34]]}, {"site": "S", "mean": -2.57, "tensor": [[-3.54, 0, 0.69], [0, -1.89, 0], [0.59, 0, -2.29]]}], "infrared_active_frequencies_cm-1": [19, 27, 36, 42, 57, 57, 89, 95, 96, 127, 127, 132, 132, 142, 143, 163, 208, 212, 226, 246, 360], "permittivity_that_each_adds": [0.1, 0.57, 0.46, 0.04, 0.36, 0.01, 0.33, 0.37, 0.37, 0.01, 0.01, 0.42, 0.11, 0.02, 0.15, 0.0, 0.22, 0.08, 0.3, 0.16, 0.29], "other_optical_frequencies_cm-1": [], "highest_polar_longitudinal_frequency_cm-1": 375}, "structure": {"cell": {"a": 8.753, "b": 8.765, "c": 7.413, "beta": 125.43}, "sites": [["Ag", "4b", 0, 0.217, 0], ["Hg", "2a", 0.4256, 0, 0.5103], ["Ge", "2a", 0.9636, 0, 0.5453], ["Te", "2a", 0.3332, 0, 0.8138], ["Te", "4b", 0.3771, 0.2689, 0.2792], ["S", "2a", 0.8436, 0, 0.7389]], "relaxed_in": "r²SCAN+rVV10", "starting_structure": "a calculated one from the Open Quantum Materials Database"}, "ground_state": {"method": "r²SCAN+rVV10", "program": "dft", "energy_above_hull_meV_per_atom": 37, "magnetic_order": "none"}, "notes_on_the_results": {"notes": ["The least direct gap is only 0.35 eV in r²SCAN, whose gaps are usually too narrow, so the electronic permittivity and the figures that follow from it may be too large. In our tests r²SCAN's ε∞ was 7% above measurement in GaAs, but 29% in Cu₂O, whose band edge has d states.", "Of the 4.37 that the ions add to the mean permittivity, 0.57 comes from the vibration at 27 cm⁻¹ (kinetic energy 64% Hg, 19% Ag and 16% Te), 0.46 from that at 36 cm⁻¹ (62% Ag and 28% Te) and 0.42 from that at 132 cm⁻¹ (70% Te and 21% Ag). The polar vibrations' mean frequency, weighted by what each adds and taken over inverse squares, is 54 cm⁻¹. That leaves out those under 27 cm⁻¹, which together add only 0.10.", "The lowest optical vibration's kinetic energy is 45% Ag, 28% Hg and 25% Te, and the highest one's 68% S and 31% Ge.", "The lowest frequency is too near zero to tell whether the crystal would distort, since for such a vibration a real one under 20 cm⁻¹ can't be told from an imaginary one."], "on_the_method": {"known_error": "In our tests against measurements, in r²SCAN, electronic permittivities over 5, in transition metals' compounds, were typically 16% too high (12 crystals), and static ones under 20 in those compounds were 13% off (10, mostly measured at room temperature)."}}, "run_times": {"this_property": ["r²SCAN+rVV10 finite-difference Γ-point phonons with their ground state (8 atoms, 180 k-points): 3.0 min on 16 vCPUs (AMD EPYC).", "r²SCAN DFPT permittivity and Born charges with their ground state (8 atoms, 180 k-points, further k-points of its own for the field's response): 2.1 min on 16 vCPUs (AMD EPYC).", "Together these used 83 vCPU-minutes."]}}